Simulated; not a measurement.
{"series": "the passivants of one N vacancy (at N294, a vacancy of N) in a stack of Al₀.₂₅Ga₀.₇₅N on GaN(0001), by the passivant", "what_changes": "the passivant", "about": "These values are gathered from the members' own records, and the series may have further members that aren't given here. A pair of members is compared in the methods that have both. The methods disagree on it if two put it in opposite orders, each by more than any stated margin, and it's otherwise too close to tell if one is within that margin. Signs are counted likewise. A percentage is null where the mean size is within the margin. Agreement between methods doesn't show that they're right.", "quantities": [{"quantity": "the binding energy against the free atoms or radicals, in eV, with the Fermi level at mid-gap in GaN", "methods_and_checks": ["Plane-wave PAW DFT, with waves that fade out about a cutoff of 510 eV and end at 561, the one k-point (¼, ¼, ¼) and 0.01 eV of Gaussian smearing. The meta-GGA r²SCAN and the screened hybrid HSE06 each relaxed all the atoms, at a fixed lattice. The learned potential PET-MAD proposed the forms. Each defect is in its lowest held charge, and a group such as OH is whole unless a note says otherwise. A layer's band edges are calculated apart, in the same functional on a k-mesh, and lined up by the potential at its inner atoms. They are the bulk material's, and lack a thin layer's confinement, though a monolayer's are those of the lone sheet. A crystal's have r²SCAN's shift from spin–orbit coupling, which nothing else has, and a glass's lie in the tails of its bands. Against 10 measured activation energies of H₂'s reaction with dangling bonds and of the H's loss, with zero-point terms, HSE06 was 0.35 eV off on average (16% of their size). That missed our marks, but beat predicting no change between like cases. The others' mean misses were: HISS 0.36 eV (17%), r²SCAN 0.39 eV (18%). At the Si and Ge of a channel, its barriers counted from H₂ in the gas were on average 0.33 eV too low (21%), and its energies to free an H atom 0.48 eV too high (18%). Some of the measured barriers count from H₂ dissolved in the oxide, which could move that first error by 0.1 eV (6%) either way. Those are all in Si, SiGe, SiC or SiO₂, and no other material's, passivant's or step's energy was checked. r²SCAN's anharmonic X–H stretches were on average 2.6% from 12 measured ones, some of them on free surfaces. That failed our check, as it did no better between like cases than predicting no change. Against 10 measured levels of dangling bonds at Si and SiC under SiO₂, HSE06 was 0.58 eV off on average (28% of the gap). That failed our check, as it did no better between like cases than predicting no change. On Si its +1/0 levels were on average 0.31 eV too low (28%), and its 0/−1 levels 0.13 eV too high (12%). On SiC those of a C adatom over a second-layer C, which may not be the measured centre, were 2.01 eV too high (62%). Against 46 measured levels of main-group defects in bulk crystals, placed in the middle of such stacks' channels, HSE06 gave a value for 43, and was 0.13 eV off on average (7% of the gap). That missed our marks, but beat predicting no change between like cases. Against 24 measured levels of transition metals placed likewise, HSE06 was 0.18 eV off on average (13% of the gap). That passed our check. Against 7 measured valence offsets of heterojunctions, HSE06 was 0.12 eV off on average (23% of their size). That missed our marks, but beat predicting no change between like cases. HSE06's isotropic hyperfine couplings were a median of 22% from 9 measured ones. That missed our marks, but beat predicting no change between like cases."], "members": [{"member": "F", "note": "At mid-gap HSE06 has the charge +1 when bare, and +2 with the passivant.", "HSE06": 5.38, "HISS": 5.68, "r²SCAN": 5.53}, {"member": "H", "note": "At mid-gap HSE06 has the charge +1 when bare, and +2 with the passivant. In HSE06's charge +2 the passivant is beyond a covalent bond's length from every atom of the stack.", "HSE06": 2.2, "HISS": 2.33, "r²SCAN": 2.15}], "agreement": {"margin": 0.05, "all methods": {"on_each_member's_sign": {"agree": 2, "disagree": 0}, "on_each_pair's_order": {"agree": 1, "disagree": 0}}, "HISS against HSE06": {"on_each_member's_sign": {"agree": 2, "disagree": 0}, "on_each_pair's_order": {"agree": 1, "disagree": 0}, "mean_difference": 0.215, "mean_absolute_difference_as_percent_of_the_mean_size": 5.7, "mean_absolute_difference_in_changes_between_members_as_percent_of_their_mean_size": 5.3}, "r²SCAN against HSE06": {"on_each_member's_sign": {"agree": 2, "disagree": 0}, "on_each_pair's_order": {"agree": 1, "disagree": 0}, "mean_difference": 0.05, "mean_absolute_difference_as_percent_of_the_mean_size": 2.6, "mean_absolute_difference_in_changes_between_members_as_percent_of_their_mean_size": 6.3}}}, {"quantity": "the energy that passivation takes up, in eV, with atoms exchanged with their elements and the Fermi level at mid-gap in GaN", "methods_and_checks": ["Plane-wave PAW DFT, with waves that fade out about a cutoff of 510 eV and end at 561, the one k-point (¼, ¼, ¼) and 0.01 eV of Gaussian smearing. The meta-GGA r²SCAN and the screened hybrid HSE06 each relaxed all the atoms, at a fixed lattice. The learned potential PET-MAD proposed the forms. Each defect is in its lowest held charge, and a group such as OH is whole unless a note says otherwise. A layer's band edges are calculated apart, in the same functional on a k-mesh, and lined up by the potential at its inner atoms. They are the bulk material's, and lack a thin layer's confinement, though a monolayer's are those of the lone sheet. A crystal's have r²SCAN's shift from spin–orbit coupling, which nothing else has, and a glass's lie in the tails of its bands. Against 10 measured activation energies of H₂'s reaction with dangling bonds and of the H's loss, with zero-point terms, HSE06 was 0.35 eV off on average (16% of their size). That missed our marks, but beat predicting no change between like cases. The others' mean misses were: HISS 0.36 eV (17%), r²SCAN 0.39 eV (18%). At the Si and Ge of a channel, its barriers counted from H₂ in the gas were on average 0.33 eV too low (21%), and its energies to free an H atom 0.48 eV too high (18%). Some of the measured barriers count from H₂ dissolved in the oxide, which could move that first error by 0.1 eV (6%) either way. Those are all in Si, SiGe, SiC or SiO₂, and no other material's, passivant's or step's energy was checked. r²SCAN's anharmonic X–H stretches were on average 2.6% from 12 measured ones, some of them on free surfaces. That failed our check, as it did no better between like cases than predicting no change. Against 10 measured levels of dangling bonds at Si and SiC under SiO₂, HSE06 was 0.58 eV off on average (28% of the gap). That failed our check, as it did no better between like cases than predicting no change. On Si its +1/0 levels were on average 0.31 eV too low (28%), and its 0/−1 levels 0.13 eV too high (12%). On SiC those of a C adatom over a second-layer C, which may not be the measured centre, were 2.01 eV too high (62%). Against 46 measured levels of main-group defects in bulk crystals, placed in the middle of such stacks' channels, HSE06 gave a value for 43, and was 0.13 eV off on average (7% of the gap). That missed our marks, but beat predicting no change between like cases. Against 24 measured levels of transition metals placed likewise, HSE06 was 0.18 eV off on average (13% of the gap). That passed our check. Against 7 measured valence offsets of heterojunctions, HSE06 was 0.12 eV off on average (23% of their size). That missed our marks, but beat predicting no change between like cases. HSE06's isotropic hyperfine couplings were a median of 22% from 9 measured ones. That missed our marks, but beat predicting no change between like cases."], "members": [{"member": "F", "note": "At mid-gap HSE06 has the charge +1 when bare, and +2 with the passivant.", "HSE06": -4.61, "HISS": -5.03, "r²SCAN": -4.68}, {"member": "H", "note": "At mid-gap HSE06 has the charge +1 when bare, and +2 with the passivant. In HSE06's charge +2 the passivant is beyond a covalent bond's length from every atom of the stack.", "HSE06": 0.07, "HISS": -0.07, "r²SCAN": 0.18}], "agreement": {"margin": 0.05, "all methods": {"on_each_member's_sign": {"agree": 1, "disagree": 1}, "on_each_pair's_order": {"agree": 1, "disagree": 0}}, "HISS against HSE06": {"on_each_member's_sign": {"agree": 1, "disagree": 1}, "on_each_pair's_order": {"agree": 1, "disagree": 0}, "mean_difference": -0.28, "mean_absolute_difference_as_percent_of_the_mean_size": 12.0, "mean_absolute_difference_in_changes_between_members_as_percent_of_their_mean_size": 6.0}, "r²SCAN against HSE06": {"on_each_member's_sign": {"agree": 2, "disagree": 0}, "on_each_pair's_order": {"agree": 1, "disagree": 0}, "mean_difference": 0.02, "mean_absolute_difference_as_percent_of_the_mean_size": 3.8, "mean_absolute_difference_in_changes_between_members_as_percent_of_their_mean_size": 3.8}}}, {"quantity": "the level +2/+1 with the passivant, in eV over the valence edge of GaN", "methods_and_checks": ["Plane-wave PAW DFT, with waves that fade out about a cutoff of 510 eV and end at 561, the one k-point (¼, ¼, ¼) and 0.01 eV of Gaussian smearing. The meta-GGA r²SCAN and the screened hybrid HSE06 each relaxed all the atoms, at a fixed lattice. The learned potential PET-MAD proposed the forms. Each defect is in its lowest held charge, and a group such as OH is whole unless a note says otherwise. A layer's band edges are calculated apart, in the same functional on a k-mesh, and lined up by the potential at its inner atoms. They are the bulk material's, and lack a thin layer's confinement, though a monolayer's are those of the lone sheet. A crystal's have r²SCAN's shift from spin–orbit coupling, which nothing else has, and a glass's lie in the tails of its bands. Against 10 measured activation energies of H₂'s reaction with dangling bonds and of the H's loss, with zero-point terms, HSE06 was 0.35 eV off on average (16% of their size). That missed our marks, but beat predicting no change between like cases. The others' mean misses were: HISS 0.36 eV (17%), r²SCAN 0.39 eV (18%). At the Si and Ge of a channel, its barriers counted from H₂ in the gas were on average 0.33 eV too low (21%), and its energies to free an H atom 0.48 eV too high (18%). Some of the measured barriers count from H₂ dissolved in the oxide, which could move that first error by 0.1 eV (6%) either way. Those are all in Si, SiGe, SiC or SiO₂, and no other material's, passivant's or step's energy was checked. r²SCAN's anharmonic X–H stretches were on average 2.6% from 12 measured ones, some of them on free surfaces. That failed our check, as it did no better between like cases than predicting no change. Against 10 measured levels of dangling bonds at Si and SiC under SiO₂, HSE06 was 0.58 eV off on average (28% of the gap). That failed our check, as it did no better between like cases than predicting no change. On Si its +1/0 levels were on average 0.31 eV too low (28%), and its 0/−1 levels 0.13 eV too high (12%). On SiC those of a C adatom over a second-layer C, which may not be the measured centre, were 2.01 eV too high (62%). Against 46 measured levels of main-group defects in bulk crystals, placed in the middle of such stacks' channels, HSE06 gave a value for 43, and was 0.13 eV off on average (7% of the gap). That missed our marks, but beat predicting no change between like cases. Against 24 measured levels of transition metals placed likewise, HSE06 was 0.18 eV off on average (13% of the gap). That passed our check. Against 7 measured valence offsets of heterojunctions, HSE06 was 0.12 eV off on average (23% of their size). That missed our marks, but beat predicting no change between like cases. HSE06's isotropic hyperfine couplings were a median of 22% from 9 measured ones. That missed our marks, but beat predicting no change between like cases."], "members": [{"member": "F", "note": "In HSE06 these two charges are never the lowest together.", "HSE06": 2.77, "HISS": 3.25, "TASK": 2.63, "r²SCAN": 2.16}, {"member": "H", "note": "In HSE06 these two charges are never the lowest together. In HSE06's charge +2 the passivant is beyond a covalent bond's length from every atom of the stack.", "HSE06": 2.45, "HISS": 2.91, "TASK": 2.1, "r²SCAN": 1.82}], "agreement": {"margin": 0.05, "HISS against HSE06": {"on_each_member's_sign": {"agree": 2, "disagree": 0}, "on_each_pair's_order": {"agree": 1, "disagree": 0}, "mean_difference": 0.47, "mean_absolute_difference_as_percent_of_the_mean_size": 18.0, "mean_absolute_difference_in_changes_between_members_as_percent_of_their_mean_size": 6.3}, "TASK against HSE06": {"on_each_member's_sign": {"agree": 2, "disagree": 0}, "on_each_pair's_order": {"agree": 1, "disagree": 0}, "mean_difference": -0.245, "mean_absolute_difference_as_percent_of_the_mean_size": 9.4, "mean_absolute_difference_in_changes_between_members_as_percent_of_their_mean_size": 65.6}, "r²SCAN against HSE06": {"on_each_member's_sign": {"agree": 2, "disagree": 0}, "on_each_pair's_order": {"agree": 1, "disagree": 0}, "mean_difference": -0.62, "mean_absolute_difference_as_percent_of_the_mean_size": 23.8, "mean_absolute_difference_in_changes_between_members_as_percent_of_their_mean_size": 6.3}}}, {"quantity": "the level +2/0 with the passivant, in eV over the valence edge of GaN", "methods_and_checks": ["Plane-wave PAW DFT, with waves that fade out about a cutoff of 510 eV and end at 561, the one k-point (¼, ¼, ¼) and 0.01 eV of Gaussian smearing. The meta-GGA r²SCAN and the screened hybrid HSE06 each relaxed all the atoms, at a fixed lattice. The learned potential PET-MAD proposed the forms. Each defect is in its lowest held charge, and a group such as OH is whole unless a note says otherwise. A layer's band edges are calculated apart, in the same functional on a k-mesh, and lined up by the potential at its inner atoms. They are the bulk material's, and lack a thin layer's confinement, though a monolayer's are those of the lone sheet. A crystal's have r²SCAN's shift from spin–orbit coupling, which nothing else has, and a glass's lie in the tails of its bands. Against 10 measured activation energies of H₂'s reaction with dangling bonds and of the H's loss, with zero-point terms, HSE06 was 0.35 eV off on average (16% of their size). That missed our marks, but beat predicting no change between like cases. The others' mean misses were: HISS 0.36 eV (17%), r²SCAN 0.39 eV (18%). At the Si and Ge of a channel, its barriers counted from H₂ in the gas were on average 0.33 eV too low (21%), and its energies to free an H atom 0.48 eV too high (18%). Some of the measured barriers count from H₂ dissolved in the oxide, which could move that first error by 0.1 eV (6%) either way. Those are all in Si, SiGe, SiC or SiO₂, and no other material's, passivant's or step's energy was checked. r²SCAN's anharmonic X–H stretches were on average 2.6% from 12 measured ones, some of them on free surfaces. That failed our check, as it did no better between like cases than predicting no change. Against 10 measured levels of dangling bonds at Si and SiC under SiO₂, HSE06 was 0.58 eV off on average (28% of the gap). That failed our check, as it did no better between like cases than predicting no change. On Si its +1/0 levels were on average 0.31 eV too low (28%), and its 0/−1 levels 0.13 eV too high (12%). On SiC those of a C adatom over a second-layer C, which may not be the measured centre, were 2.01 eV too high (62%). Against 46 measured levels of main-group defects in bulk crystals, placed in the middle of such stacks' channels, HSE06 gave a value for 43, and was 0.13 eV off on average (7% of the gap). That missed our marks, but beat predicting no change between like cases. Against 24 measured levels of transition metals placed likewise, HSE06 was 0.18 eV off on average (13% of the gap). That passed our check. Against 7 measured valence offsets of heterojunctions, HSE06 was 0.12 eV off on average (23% of their size). That missed our marks, but beat predicting no change between like cases. HSE06's isotropic hyperfine couplings were a median of 22% from 9 measured ones. That missed our marks, but beat predicting no change between like cases."], "members": [{"member": "F", "HSE06": 2.55, "HISS": 3.01, "TASK": 2.32, "r²SCAN": 1.96}, {"member": "H", "note": "In HSE06's charge +2 the passivant is beyond a covalent bond's length from every atom of the stack.", "HSE06": 2.24, "HISS": 2.7, "TASK": 1.83, "r²SCAN": 1.65}], "agreement": {"margin": 0.05, "HISS against HSE06": {"on_each_member's_sign": {"agree": 2, "disagree": 0}, "on_each_pair's_order": {"agree": 1, "disagree": 0}, "mean_difference": 0.46, "mean_absolute_difference_as_percent_of_the_mean_size": 19.2, "mean_absolute_difference_in_changes_between_members_as_percent_of_their_mean_size": 0.0}, "TASK against HSE06": {"on_each_member's_sign": {"agree": 2, "disagree": 0}, "on_each_pair's_order": {"agree": 1, "disagree": 0}, "mean_difference": -0.32, "mean_absolute_difference_as_percent_of_the_mean_size": 13.4, "mean_absolute_difference_in_changes_between_members_as_percent_of_their_mean_size": 58.1}, "r²SCAN against HSE06": {"on_each_member's_sign": {"agree": 2, "disagree": 0}, "on_each_pair's_order": {"agree": 1, "disagree": 0}, "mean_difference": -0.59, "mean_absolute_difference_as_percent_of_the_mean_size": 24.6, "mean_absolute_difference_in_changes_between_members_as_percent_of_their_mean_size": 0.0}}}, {"quantity": "the level +1/0 with the passivant, in eV over the valence edge of GaN", "methods_and_checks": ["Plane-wave PAW DFT, with waves that fade out about a cutoff of 510 eV and end at 561, the one k-point (¼, ¼, ¼) and 0.01 eV of Gaussian smearing. The meta-GGA r²SCAN and the screened hybrid HSE06 each relaxed all the atoms, at a fixed lattice. The learned potential PET-MAD proposed the forms. Each defect is in its lowest held charge, and a group such as OH is whole unless a note says otherwise. A layer's band edges are calculated apart, in the same functional on a k-mesh, and lined up by the potential at its inner atoms. They are the bulk material's, and lack a thin layer's confinement, though a monolayer's are those of the lone sheet. A crystal's have r²SCAN's shift from spin–orbit coupling, which nothing else has, and a glass's lie in the tails of its bands. Against 10 measured activation energies of H₂'s reaction with dangling bonds and of the H's loss, with zero-point terms, HSE06 was 0.35 eV off on average (16% of their size). That missed our marks, but beat predicting no change between like cases. The others' mean misses were: HISS 0.36 eV (17%), r²SCAN 0.39 eV (18%). At the Si and Ge of a channel, its barriers counted from H₂ in the gas were on average 0.33 eV too low (21%), and its energies to free an H atom 0.48 eV too high (18%). Some of the measured barriers count from H₂ dissolved in the oxide, which could move that first error by 0.1 eV (6%) either way. Those are all in Si, SiGe, SiC or SiO₂, and no other material's, passivant's or step's energy was checked. r²SCAN's anharmonic X–H stretches were on average 2.6% from 12 measured ones, some of them on free surfaces. That failed our check, as it did no better between like cases than predicting no change. Against 10 measured levels of dangling bonds at Si and SiC under SiO₂, HSE06 was 0.58 eV off on average (28% of the gap). That failed our check, as it did no better between like cases than predicting no change. On Si its +1/0 levels were on average 0.31 eV too low (28%), and its 0/−1 levels 0.13 eV too high (12%). On SiC those of a C adatom over a second-layer C, which may not be the measured centre, were 2.01 eV too high (62%). Against 46 measured levels of main-group defects in bulk crystals, placed in the middle of such stacks' channels, HSE06 gave a value for 43, and was 0.13 eV off on average (7% of the gap). That missed our marks, but beat predicting no change between like cases. Against 24 measured levels of transition metals placed likewise, HSE06 was 0.18 eV off on average (13% of the gap). That passed our check. Against 7 measured valence offsets of heterojunctions, HSE06 was 0.12 eV off on average (23% of their size). That missed our marks, but beat predicting no change between like cases. HSE06's isotropic hyperfine couplings were a median of 22% from 9 measured ones. That missed our marks, but beat predicting no change between like cases."], "members": [{"member": "F", "note": "In HSE06 these two charges are never the lowest together.", "HSE06": 2.33, "HISS": 2.77, "TASK": 2.01, "r²SCAN": 1.77}, {"member": "H", "note": "In HSE06 these two charges are never the lowest together. In HSE06's charge +2 the passivant is beyond a covalent bond's length from every atom of the stack.", "HSE06": 2.03, "HISS": 2.48, "TASK": 1.56, "r²SCAN": 1.48}], "agreement": {"margin": 0.05, "HISS against HSE06": {"on_each_member's_sign": {"agree": 2, "disagree": 0}, "on_each_pair's_order": {"agree": 1, "disagree": 0}, "mean_difference": 0.445, "mean_absolute_difference_as_percent_of_the_mean_size": 20.4, "mean_absolute_difference_in_changes_between_members_as_percent_of_their_mean_size": 3.3}, "TASK against HSE06": {"on_each_member's_sign": {"agree": 2, "disagree": 0}, "on_each_pair's_order": {"agree": 1, "disagree": 0}, "mean_difference": -0.395, "mean_absolute_difference_as_percent_of_the_mean_size": 18.1, "mean_absolute_difference_in_changes_between_members_as_percent_of_their_mean_size": 50.0}, "r²SCAN against HSE06": {"on_each_member's_sign": {"agree": 2, "disagree": 0}, "on_each_pair's_order": {"agree": 1, "disagree": 0}, "mean_difference": -0.555, "mean_absolute_difference_as_percent_of_the_mean_size": 25.5, "mean_absolute_difference_in_changes_between_members_as_percent_of_their_mean_size": 3.3}}}]}